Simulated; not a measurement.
{"formula": "Y2Nb3Si4", "space_group": "P2_1/c", "property": "plasma frequency and Fermi velocity", "method": {"name": "r²SCAN", "program": "The DFT code and BoltzTraP2 26.3.1", "known_error": "In our tests on 28 metals, its plasma frequencies missed the measured ones by 13% in the median and were mostly too high, most of all in the magnets Fe and FeSn, at 1.7 and 2.6 times the measured."}, "notes": ["BoltzTraP2 interpolated the bands from 1376 irreducible k-points. The sums over the Fermi surface are at 300 K, without spin–orbit coupling. The plasma frequency is Drude's, unscreened. All electrons are taken to have one mean free path λ, which isn't calculated. Correlations that make electrons heavier are left out."], "values": {"plasma_frequency_eV": 2.36, "rms_fermi_velocity_1e5_m_per_s": 2.82, "resistivity_times_mean_free_path_1e-16_ohm_m2": 26.7, "lowest_plasma_frequency_eV": 2.1, "highest_plasma_frequency_eV": 2.59, "resistivity_times_mean_free_path_along_best_axis_1e-16_ohm_m2": 22.4, "resistivity_times_mean_free_path_along_worst_axis_1e-16_ohm_m2": 31.8}, "structure": {"cell": {"a": 7.044, "b": 7.058, "c": 6.895, "beta": 108.76}, "sites": [["Y", "4e", 0.3115, 0.1702, 0.4341], ["Nb", "2a", 0, 0, 0], ["Nb", "4e", 0.243, 0.6769, 0.2523], ["Si", "4e", 0.0053, 0.1247, 0.6273], ["Si", "4e", 0.4164, 0.5369, 0.631]], "relaxed_in": "r²SCAN", "starting_structure": "a calculated one from the Alexandria database"}, "ground_state": {"method": "r²SCAN", "program": "dft", "energy_above_hull_meV_per_atom": 0, "magnetic_order": "none"}, "notes_on_the_results": {"notes": ["The plasma frequency is 2.59 eV along b, 2.38 at 9° from [10−1] and 2.10 at 10° from [101], with a root mean square of 2.36. On their own k-mesh, these sums have 0.48 states per eV and atom at the Fermi level.", "The resistivity times λ is 22.4 × 10⁻¹⁶ Ω m² along b, 27.4 at 4° from [10−1] and 31.8 at 6° from [101], with a harmonic mean of 26.7."]}, "run_times": {"this_property": ["r²SCAN single point with band energies, 8 runs (18 atoms, 150 k-points): from 14 s (bands at 75 k-points) to 41 s (bands at 688 k-points) on 16 vCPUs (AMD EPYC), summing to 3.8 min.", "BoltzTraP2, band interpolation and Boltzmann transport, 4 runs (18 atoms, 8 bands): from 3 s (75 irreducible k-points) to 11 s (1,376 irreducible k-points) on 4 vCPUs (AMD EPYC), summing to 21 s.", "Together these used 61 vCPU-minutes."]}}